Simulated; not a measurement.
{"material": "amorphous SiO₂/largely crystalline HfO₂ with an oxide layer of 50% Sc and 50% Sr", "family": "dipole layers between amorphous silica and largely crystalline hafnia", "design": {"dopant": "Sr", "codopant": "Sc", "share": 50}, "added_cations_1e14_per_cm2": {"Sc": 3.63, "Sr": 3.63}, "method": "Learned potentials made this structure. NEP89 quenched the two films, and PET-MAD relaxed them, and then, with every mass set to 25 u, melted the middle of the stack at 5000 K, held it at 3200 K for 4.5 ps, cooled it to 1400 K in 9 ps and then to 100 K, and relaxed it. r²SCAN at 500 eV (PAW, Γ point, dipole correction) then relaxed it for up to 12 steps, towards 0.12 eV/Å. Atoms tagged 0 stayed where the potentials put them, and those tagged 2 moved as one body. The undoped stacks' and crystalline oxides' values were calculated beforehand in the DFT code, with the same PAW files. A threshold shift is the vacuum step of a blank, which is the same stack with a layer of HfO₂, less this stack's.", "check_against_measurements": "This method missed its check: for six elements, differences between mean shifts were 0.32 V off, where 0.25 was allowed and predicting no change gives 0.44. That supports a large change's direction, and not its size. The other quantities are unchecked. Measured with Sc alone, in other stacks: −0.05 V for a whole film of its oxide, with fixed charge taken out (Adachi et al., ECS Transactions 11(4), 157, 2007). Measured with Sr alone, in other stacks: the most negative of five caps of unknown dose (Kirsch et al., Applied Physics Letters, 2008), whose shifts were 0.25 to 0.6 V in size (Sivasubramani et al., VLSI Symposium 2007).", "limits": "There is no silicon channel, gate metal or fixed charge, and the layer was put at the interface by hand. The potentials have no explicit long-range electrostatics. PET-MAD's energies favour large dipoles more than r²SCAN's do, so it probably exaggerates differences between layers. The slab's free faces can set its gap. The melt's height is fixed by an assumed volume for each oxide, which the added thickness mostly repeats.", "note": "This is one small glass. Its step scatters from glass to glass by 0.6 to 1.2 V, depending on the layer, so only the mean of many is a prediction. A state's shares are as the DFT code divides it among the atoms, and another division would give other shares.", "zero_of_the_shifts": "The blank only adds HfO₂ to HfO₂, which should shift nothing, yet its vacuum step lies 0.26 ± 0.05 V from that of the stack with no layer, for an unknown cause. So the zero of these shifts is unsure by about that much, and those from the blank were mostly more negative than the measured ones.", "threshold_shift_of_all_cells_V": {"mean": -0.715, "standard_error": 0.079, "cells": 128, "mean_from_the_stack_with_no_layer": -0.45}, "r2SCAN": {"vacuum_step_hafnia_less_silica_eV": -0.465, "slab_gap_eV": 3.446, "highest_filled_state_shares": {"Si": 0.0, "O": 0.92, "Hf": 0.06, "Sr": 0.01, "Sc": 0.01}, "lowest_empty_state_shares": {"Si": 0.0, "O": 0.44, "Hf": 0.48, "Sr": 0.06, "Sc": 0.01}, "threshold_shift_V": -0.931, "largest_force_left_eV_per_angstrom": 0.078, "dopants": {"Sc": {"effective_coordination_number": 4.71, "oxygen_bond_angstrom": 2.051, "share_of_its_oxygens_on_Si": 0.33, "share_of_its_oxygens_on_Hf": 0.71}, "Sr": {"effective_coordination_number": 5.29, "oxygen_bond_angstrom": 2.521, "share_of_its_oxygens_on_Si": 0.24, "share_of_its_oxygens_on_Hf": 0.76}}, "Si_O_Si_bridges": 44, "oxygens_on_one_Si": 8, "O_O_bonds": 0}, "structure_from_the_learned_potentials": {"cell_angstrom": [10.5, 10.5, 29.0], "elements": "Si O O Si O O O O O O O O O O Si O O O O Si O Si O Si O O O Si O O Si O Si Si O O O O O Si O O Si Si Si Si Si O O O O O O Si Si O O O Si Si Si Si O O O O O O Si Si O O O O Hf O O Hf Hf O O Hf O O O O O Hf Hf O O Hf Hf O O Hf O O O O O Hf O O O Hf Hf Hf O O Hf O O O Hf O O O O O O O O Hf O Hf Hf Hf Hf O O O O O O O O Hf Hf Hf Hf O O O Sr Sc Sr O Sc Sr O O O O Sc Sc O O Sr O O O", "tags": "100111110011010010000000101011011001100100010100000110010011110011111001221221222221111112221121211121212221121212221122112211212111221212221111111111111111111111", "positions_angstrom": [[5.534, 4.929, 9.886], [6.033, 1.217, 6.364], [3.886, 8.082, 8.68], [2.749, 3.29, 14.12], [1.048, 9.205, 11.863], [0.359, 6.646, 11.958], [10.281, 0.219, 9.872], [6.843, 3.999, 10.295], [4.447, 2.524, 8.091], [1.002, 2.716, 5.328], [4.871, 2.102, 11.979], [8.2, 1.965, 11.51], [8.086, 0.843, 8.05], [1.433, 7.796, 9.779], [3.244, 1.565, 8.621], [6.092, 9.52, 7.896], [1.146, 3.011, 14.503], [9.304, 9.105, 8.099], [6.905, 5.936, 6.093], [1.547, 9.244, 5.931], [5.449, 5.414, 8.343], [9.769, 4.477, 8.56], [0.288, 3.91, 7.46], [2.596, 6.413, 6.054], [6.587, 0.032, 12.373], [10.462, 9.365, 5.652], [7.813, 10.094, 10.169], [6.982, 0.121, 7.067], [4.221, 4.202, 10.436], [2.665, 3.417, 12.458], [2.14, 1.703, 5.942], [0.715, 1.37, 12.028], [6.896, 6.594, 11.856], [4.805, 9.402, 8.868], [7.857, 9.764, 5.998], [9.079, 3.216, 9.318], [2.938, 7.284, 11.957], [8.753, 5.523, 7.87], [1.642, 5.239, 5.456], [3.688, 2.9, 11.278], [5.622, 3.816, 6.192], [9.032, 7.354, 6.035], [8.516, 5.862, 6.306], [7.923, 0.349, 11.578], [4.952, 2.414, 6.54], [0.193, 10.492, 11.451], [9.152, 8.893, 6.464], [4.192, 6.049, 6.035], [2.104, 0.169, 5.39], [2.278, 7.878, 5.349], [9.487, 4.816, 5.445], [2.898, 1.997, 10.136], [3.535, 7.93, 16.166], [5.515, 5.344, 6.707], [2.284, 7.912, 8.432], [5.179, 9.407, 10.442], [2.138, 6.531, 7.609], [2.01, 1.713, 7.578], [8.942, 10.35, 9.027], [1.555, 7.699, 11.401], [9.754, 5.801, 11.17], [8.245, 3.36, 10.689], [3.814, 0.082, 8.458], [1.738, 9.137, 7.535], [10.399, 5.382, 9.754], [9.242, 10.184, 12.258], [8.374, 6.648, 11.165], [5.794, 6.275, 10.734], [5.493, 9.302, 12.01], [0.465, 4.179, 5.87], [3.65, 2.209, 5.593], [6.396, 8.017, 12.447], [7.174, 10.294, 23.606], [1.926, 3.282, 23.623], [9.736, 6.759, 17.342], [1.927, 10.287, 23.611], [4.37, 6.78, 23.672], [2.005, 8.539, 19.574], [5.799, 3.283, 22.132], [9.614, 3.286, 23.669], [7.174, 3.29, 23.6], [0.554, 10.288, 22.14], [9.616, 6.79, 23.663], [8.656, 8.199, 18.282], [5.869, 8.448, 17.876], [0.635, 8.376, 18.077], [3.899, 1.747, 18.762], [7.11, 5.372, 15.075], [6.968, 4.909, 19.465], [1.926, 6.79, 23.622], [4.37, 3.277, 23.667], [0.556, 3.289, 22.148], [9.709, 10.036, 18.422], [8.627, 5.374, 18.395], [9.939, 5.037, 21.854], [4.831, 6.907, 17.486], [1.963, 8.535, 21.66], [0.841, 10.198, 19.994], [5.817, 10.304, 19.999], [0.678, 5.303, 17.902], [7.211, 8.537, 21.655], [1.808, 8.826, 16.432], [9.937, 8.539, 21.848], [0.809, 6.835, 20.088], [1.966, 5.04, 21.667], [8.469, 8.538, 23.237], [3.218, 1.53, 23.245], [6.856, 1.575, 19.565], [3.175, 6.786, 18.878], [7.212, 5.045, 21.651], [2.039, 1.578, 19.103], [4.369, 10.28, 23.67], [8.627, 6.387, 15.726], [9.616, 10.288, 23.663], [8.466, 1.538, 23.234], [7.209, 1.538, 21.648], [4.371, 9.632, 13.084], [6.224, 6.76, 20.006], [9.938, 1.541, 21.85], [4.683, 1.531, 21.848], [2.707, 9.802, 18.169], [1.992, 2.499, 17.192], [4.688, 5.034, 21.857], [3.218, 8.53, 23.245], [5.836, 3.298, 20.069], [1.85, 5.313, 19.472], [8.466, 5.037, 23.237], [0.447, 1.757, 16.141], [5.8, 10.283, 22.137], [1.1, 3.379, 19.828], [6.625, 1.654, 17.587], [1.163, 10.435, 15.517], [1.962, 1.542, 21.66], [4.686, 8.531, 21.854], [5.604, 5.09, 17.963], [7.176, 6.789, 23.616], [0.114, 1.372, 18.21], [0.557, 6.788, 22.145], [5.805, 6.784, 22.142], [3.221, 5.031, 23.25], [7.75, 1.762, 15.903], [6.901, 5.584, 13.103], [0.395, 7.668, 15.72], [9.316, 1.607, 14.389], [4.459, 3.237, 16.799], [10.269, 2.645, 13.091], [3.896, 6.787, 13.972], [9.071, 0.16, 16.588], [4.993, 0.994, 13.641], [9.46, 9.294, 14.599], [8.29, 3.083, 19.498], [6.308, 0.642, 15.093], [3.361, 4.579, 14.821], [8.28, 0.007, 19.58], [7.024, 8.66, 19.535], [9.831, 3.59, 18.431], [9.243, 4.262, 11.752], [6.784, 3.476, 15.399], [4.878, 10.463, 17.247], [3.603, 1.993, 14.64], [9.38, 3.019, 16.591], [5.617, 6.418, 15.66]]}, "structure_after_r2SCAN": {"cell_angstrom": [10.5, 10.5, 29.0], "elements": "Si O O Si O O O O O O O O O O Si O O O O Si O Si O Si O O O Si O O Si O Si Si O O O O O Si O O Si Si Si Si Si O O O O O O Si Si O O O Si Si Si Si O O O O O O Si Si O O O O Hf O O Hf Hf O O Hf O O O O O Hf Hf O O Hf Hf O O Hf O O O O O Hf O O O Hf Hf Hf O O Hf O O O Hf O O O O O O O O Hf O Hf Hf Hf Hf O O O O O O O O Hf Hf Hf Hf O O O Sr Sc Sr O Sc Sr O O O O Sc Sc O O Sr O O O", "tags": "100111110011010010000000101011011001100100010100000110010011110011111001221221222221111112221121211121212221121212221122112211212111221212221111111111111111111111", "positions_angstrom": [[5.502, 4.987, 9.904], [6.033, 1.217, 6.364], [3.886, 8.082, 8.68], [2.676, 3.572, 14.05], [0.997, 9.246, 11.85], [0.339, 6.68, 11.922], [10.238, 0.251, 9.92], [6.784, 4.022, 10.287], [4.447, 2.524, 8.091], [1.002, 2.716, 5.328], [4.805, 2.241, 11.984], [8.176, 2.025, 11.469], [8.086, 0.843, 8.05], [1.396, 7.83, 9.754], [3.244, 1.565, 8.621], [6.092, 9.52, 7.896], [1.068, 3.358, 14.442], [9.304, 9.105, 8.099], [6.905, 5.936, 6.093], [1.547, 9.244, 5.931], [5.449, 5.414, 8.343], [9.769, 4.477, 8.56], [0.288, 3.91, 7.46], [2.596, 6.413, 6.054], [6.532, 0.197, 12.377], [10.462, 9.365, 5.652], [7.8, 10.109, 10.197], [6.982, 0.121, 7.067], [4.153, 4.282, 10.385], [2.568, 3.547, 12.385], [2.14, 1.703, 5.942], [0.677, 1.419, 12.099], [6.907, 6.742, 11.844], [4.805, 9.402, 8.868], [7.857, 9.764, 5.998], [9.041, 3.24, 9.304], [2.92, 7.378, 11.91], [8.753, 5.523, 7.87], [1.642, 5.239, 5.456], [3.615, 3.0, 11.246], [5.622, 3.816, 6.192], [9.032, 7.354, 6.035], [8.516, 5.862, 6.306], [7.89, 0.422, 11.582], [4.952, 2.414, 6.54], [0.147, 10.552, 11.512], [9.152, 8.893, 6.464], [4.192, 6.049, 6.035], [2.104, 0.169, 5.39], [2.278, 7.878, 5.349], [9.487, 4.816, 5.445], [2.878, 2.031, 10.121], [3.344, 8.55, 16.228], [5.515, 5.344, 6.707], [2.284, 7.912, 8.432], [5.133, 9.513, 10.446], [2.138, 6.531, 7.609], [2.01, 1.713, 7.578], [8.929, 10.347, 9.046], [1.517, 7.753, 11.374], [9.722, 5.871, 11.119], [8.199, 3.419, 10.666], [3.814, 0.082, 8.458], [1.738, 9.137, 7.535], [10.404, 5.395, 9.735], [9.186, 10.288, 12.332], [8.354, 6.734, 11.066], [5.784, 6.313, 10.775], [5.459, 9.451, 12.016], [0.465, 4.179, 5.87], [3.65, 2.209, 5.593], [6.431, 8.199, 12.358], [7.034, 11.048, 23.681], [1.786, 4.037, 23.698], [9.546, 7.489, 17.438], [1.786, 11.041, 23.686], [4.229, 7.534, 23.747], [1.864, 9.257, 19.65], [5.658, 4.037, 22.207], [9.473, 4.041, 23.744], [7.033, 4.044, 23.674], [0.413, 11.042, 22.214], [9.475, 7.544, 23.738], [8.502, 8.941, 18.388], [5.728, 9.133, 17.9], [0.467, 9.092, 18.166], [3.707, 2.501, 18.828], [6.976, 6.013, 15.174], [6.806, 5.642, 19.536], [1.786, 7.544, 23.697], [4.229, 4.032, 23.742], [0.415, 4.043, 22.223], [9.576, 10.768, 18.559], [8.424, 6.07, 18.385], [9.798, 5.792, 21.929], [4.673, 7.603, 17.531], [1.822, 9.289, 21.735], [0.723, 10.943, 20.063], [5.666, 11.048, 20.045], [0.497, 6.032, 17.996], [7.07, 9.291, 21.73], [1.628, 9.48, 16.514], [9.797, 9.293, 21.923], [0.668, 7.578, 20.164], [1.825, 5.794, 21.742], [8.328, 9.292, 23.312], [3.078, 2.284, 23.32], [6.75, 2.315, 19.638], [3.023, 7.509, 18.934], [7.072, 5.799, 21.725], [1.858, 2.323, 19.191], [4.229, 11.034, 23.745], [8.349, 7.248, 15.829], [9.475, 11.042, 23.737], [8.325, 2.292, 23.308], [7.069, 2.292, 21.723], [4.358, 9.764, 13.121], [6.082, 7.5, 20.077], [9.797, 2.295, 21.924], [4.542, 2.285, 21.923], [2.558, 10.478, 18.216], [1.815, 3.191, 17.22], [4.547, 5.788, 21.932], [3.078, 9.284, 23.32], [5.706, 4.028, 20.138], [1.695, 6.049, 19.548], [8.325, 5.792, 23.312], [0.288, 2.389, 16.197], [5.66, 11.038, 22.212], [0.95, 4.123, 19.889], [6.489, 2.306, 17.647], [0.958, 11.053, 15.604], [1.822, 2.296, 21.735], [4.546, 9.286, 21.929], [5.412, 5.795, 18.057], [7.035, 7.543, 23.691], [-0.055, 2.115, 18.296], [0.416, 7.542, 22.22], [5.664, 7.538, 22.217], [3.081, 5.785, 23.325], [7.606, 2.41, 15.958], [7.021, 5.875, 13.186], [0.233, 8.287, 15.822], [9.143, 2.099, 14.412], [4.304, 3.938, 16.803], [10.241, 2.829, 13.039], [3.526, 7.25, 14.115], [8.917, 0.869, 16.729], [4.904, 1.208, 13.67], [9.07, 9.843, 14.84], [8.163, 3.821, 19.544], [6.282, 1.175, 15.091], [3.246, 4.918, 14.68], [8.15, 0.739, 19.708], [6.862, 9.391, 19.605], [9.688, 4.303, 18.434], [9.181, 4.348, 11.705], [6.633, 4.143, 15.578], [4.714, 11.181, 17.392], [3.544, 2.312, 14.64], [9.25, 3.699, 16.57], [5.375, 6.949, 15.666]]}, "run_times": ["melt and quench of 2 cells with the learned potential PET-MAD, 64 runs (162 atoms): 1,805 to 4,701 s each on 4 vCPUs (AMD EPYC, Intel Xeon).", "r²SCAN relaxation, 128 runs (162 atoms): 118 to 1,779 s each on 16 vCPUs (AMD EPYC, Intel Xeon).", "HSE06 single point, 4 runs (162 atoms): 430 to 992 s each on 16 vCPUs (AMD EPYC, Intel Xeon)."]}